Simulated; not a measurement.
{"formula": "BaCa4Se5", "space_group": "C2/m", "property": "infrared spectrum", "method": {"name": "r²SCAN+rVV10, from the harmonic vibrations at Γ and the Born charges, with the response to a field in r²SCAN", "program": "dft", "known_error": "In our tests of r²SCAN on 200 measured infrared and Raman lines of 41 crystals, half of the frequencies were within 1.6% and nine in ten within 7%, soft ones worst, but no intensity was compared with a measurement."}, "notes": ["By symmetry, the optical modes are 8Ag + 4Bg, seen in Raman spectra alone; and 5Au + 10Bu, seen in infrared spectra alone.", "Only a few kinds of bond are examined in naming a mode's motion, so it may also stretch others.", "The lines are at their harmonic, transverse frequencies. Stability away from Γ wasn't calculated. Intensities are areas, averaged over directions and for a mole of the formula as it's written. A relative one has the largest as 100, and is null where symmetry forbids the line. Brackets give the direction of the field that is absorbed. Only the main shares of the kinetic energy are given.", "The remaining notes are on the crystal's structure and ground state.", "The gap in r²SCAN+rVV10 is typically 20 to 30% too narrow, by our tests."], "caution": "Some of these results are doubtful; see the notes after them.", "structure": {"cell": {"a": 14.204, "b": 4.271, "c": 10.528, "beta": 119.5}, "sites": [["Ba", "2a", 0, 0, 0], ["Ca", "4i", 0.2003, 0, 0.7922], ["Ca", "4i", 0.4026, 0, 0.5984], ["Se", "2c", 0, 0, 0.5], ["Se", "4i", 0.2058, 0, 0.3143], ["Se", "4i", 0.3904, 0, 0.1106]], "relaxed_in": "r²SCAN+rVV10", "starting_structure": "a calculated one from the Alexandria database"}, "values": {"infrared_active_lines": 15, "strongest_line_cm-1": 172, "its_intensity_km_per_mol": 625, "total_intensity_km_per_mol": 2797, "highest_polar_longitudinal_frequency_cm-1": 254, "lines": [{"frequency_cm-1": 70, "symmetry": "Au (∥ b)", "relative_intensity": 2, "raman_active": false, "kinetic_energy": "Se 46%, Ba 43%"}, {"frequency_cm-1": 84, "symmetry": "Bu (⊥ b)", "relative_intensity": 3, "raman_active": false, "kinetic_energy": "Se 46%, Ba 39%"}, {"frequency_cm-1": 86, "symmetry": "Bg", "relative_intensity": null, "raman_active": true, "kinetic_energy": "Se 77%, Ca 23%"}, {"frequency_cm-1": 92, "symmetry": "Bu (⊥ b)", "relative_intensity": 8, "raman_active": false, "kinetic_energy": "Se 55%, Ba 38%"}, {"frequency_cm-1": 101, "symmetry": "Ag", "relative_intensity": null, "raman_active": true, "kinetic_energy": "Se 80%, Ca 20%"}, {"frequency_cm-1": 106, "symmetry": "Au (∥ b)", "relative_intensity": 4, "raman_active": false, "kinetic_energy": "Se 82%"}, {"frequency_cm-1": 113, "symmetry": "Ag", "relative_intensity": null, "raman_active": true, "kinetic_energy": "Se 90%"}, {"frequency_cm-1": 118, "symmetry": "Bu (⊥ b)", "relative_intensity": 12, "raman_active": false, "kinetic_energy": "Se 72%, Ca 16%"}, {"frequency_cm-1": 121, "symmetry": "Bg", "relative_intensity": null, "raman_active": true, "kinetic_energy": "Se 81%, Ca 19%"}, {"frequency_cm-1": 123, "symmetry": "Au (∥ b)", "relative_intensity": 1, "raman_active": false, "kinetic_energy": "Se 54%, Ba 31%, Ca 16%"}, {"frequency_cm-1": 132, "symmetry": "Bu (⊥ b)", "relative_intensity": 11, "raman_active": false, "kinetic_energy": "Se 80%"}, {"frequency_cm-1": 138, "symmetry": "Ag", "relative_intensity": null, "raman_active": true, "kinetic_energy": "Se 51%, Ca 49%"}, {"frequency_cm-1": 145, "symmetry": "Bu (⊥ b)", "relative_intensity": 3, "raman_active": false, "kinetic_energy": "Se 59%, Ba 24%, Ca 17%"}, {"frequency_cm-1": 145, "symmetry": "Bg", "relative_intensity": null, "raman_active": true, "kinetic_energy": "Ca 88%", "motion": "stretches Ca–Se"}, {"frequency_cm-1": 150, "symmetry": "Ag", "relative_intensity": null, "raman_active": true, "kinetic_energy": "Se 78%, Ca 22%"}, {"frequency_cm-1": 157, "symmetry": "Bu (⊥ b)", "relative_intensity": 20, "raman_active": false, "kinetic_energy": "Se 73%, Ba 18%"}, {"frequency_cm-1": 157, "symmetry": "Ag", "relative_intensity": null, "raman_active": true, "kinetic_energy": "Ca 50%, Se 50%"}, {"frequency_cm-1": 162, "symmetry": "Au (∥ b)", "relative_intensity": 47, "raman_active": false, "kinetic_energy": "Ca 69%, Se 31%", "motion": "stretches Ca–Se"}, {"frequency_cm-1": 163, "symmetry": "Bu (⊥ b)", "relative_intensity": 87, "raman_active": false, "kinetic_energy": "Ca 62%, Se 34%", "motion": "stretches Ca–Se"}, {"frequency_cm-1": 172, "symmetry": "Bu (⊥ b)", "relative_intensity": 100, "raman_active": false, "kinetic_energy": "Ca 58%, Se 38%", "motion": "stretches Ca–Se"}, {"frequency_cm-1": 179, "symmetry": "Bg", "relative_intensity": null, "raman_active": true, "kinetic_energy": "Ca 70%, Se 30%", "motion": "stretches Ca–Se"}, {"frequency_cm-1": 180, "symmetry": "Au (∥ b)", "relative_intensity": 96, "raman_active": false, "kinetic_energy": "Ca 68%, Se 31%", "motion": "stretches Ca–Se"}, {"frequency_cm-1": 183, "symmetry": "Ag", "relative_intensity": null, "raman_active": true, "kinetic_energy": "Ca 64%, Se 36%", "motion": "stretches Ca–Se"}, {"frequency_cm-1": 204, "symmetry": "Bu (⊥ b)", "relative_intensity": 37, "raman_active": false, "kinetic_energy": "Ca 81%", "motion": "stretches Ca–Se"}, {"frequency_cm-1": 213, "symmetry": "Ag", "relative_intensity": null, "raman_active": true, "kinetic_energy": "Ca 89%", "motion": "stretches Ca–Se"}, {"frequency_cm-1": 216, "symmetry": "Bu (⊥ b)", "relative_intensity": 17, "raman_active": false, "kinetic_energy": "Ca 83%", "motion": "stretches Ca–Se"}, {"frequency_cm-1": 227, "symmetry": "Ag", "relative_intensity": null, "raman_active": true, "kinetic_energy": "Ca 95%", "motion": "stretches Ca–Se"}]}, "ground_state": {"method": "r²SCAN+rVV10", "program": "dft", "energy_above_hull_meV_per_atom": 38, "magnetic_order": "none"}, "notes_on_the_results": {"notes": ["The second strongest line, at 180 cm⁻¹, is 96% as strong as the strongest, so a small error could make them change places.", "The Born charges, as means over directions and each element's atoms, are 2.60 for Ba, 2.34 for Ca and −2.39 for Se."]}, "run_times": {"this_property": ["r²SCAN+rVV10 finite-difference Γ-point phonons with their ground state (10 atoms, 81 k-points): 88 s on 16 vCPUs (AMD EPYC).", "r²SCAN DFPT permittivity and Born charges with their ground state (10 atoms, 81 k-points, further k-points of its own for the field's response): 25 s on 16 vCPUs (AMD EPYC).", "Together these used 30 vCPU-minutes."]}}